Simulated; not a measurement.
{"material": "amorphous Hf₀.₅In₀.₅O₁.₅N₀.₁₇ on GaN", "family": "amorphous insulators on GaN and silicon carbide", "design": {"channel": "GaN", "host": "Hf", "guest": "In", "share": 0.5, "nitrogen": 0.1}, "what": "one periodic stack of amorphous Hf₀.₅In₀.₅O₁.₅N₀.₁₇ and GaN(0001), with two interfaces", "formula": "Ga120Hf22In22H18N128O74", "method": "Quenched from the melt with the learned potential PET-MAD, and partly relaxed in r²SCAN with the channel's inner planes held. The barriers use this stack's line-up, HSE06 edges for the channel, and dielectric-dependent PBE0 edges for the vibrating glass. The channel is two mirrored halves, whose backs are capped with hydrogen and face each other across a gap.", "check_against_measurements": {"summary": "Barriers for holes were compared with 18 photoemission values from three groups, mostly of simple oxides on GaN. A change of insulator within one group's values was 0.63 eV off, against 1.03 eV for predicting no change, but among the metal oxides alone it was hardly better than predicting no change. Barriers for electrons failed the same check (1.6 eV off, no better than no change), and oxynitrides, the interface's own dipole and the other properties are unchecked.", "properties": {"barrier for holes": {"bar": "missed, with an error in a change of 0.63 eV, where 0.5 was allowed and predicting no change gives 1.03", "least_change_taken_as_resolved": "0.65 eV"}}, "failed": {"barrier for electrons": "an error in a change of 1.63 eV, against a bar of 0.50 and 1.60 for predicting no change"}}, "known_limit": "Against 12 measured cases on GaN and SiC, ten of this method's conduction edges were within about 0.8 eV, as often high as low. MgO's was about 3 eV too low, and that of an oxide of Al and Ti 1.5 eV too high. So a change in the barrier for electrons between insulators was no better than predicting none.", "caveats": ["By our own rule, a cell is partly crystallised if its cations' strongest Bragg peak is over half a perfect crystal's. Glassy ones have 0.15 to 0.4 of it, and some lie between.", "The hybrid's gaps of these glasses can miss those of real films by about 2 eV either way. Silica's is 9.9 eV against a measured 8.9 (Afanas'ev and Stesmans, 2000), and MgO's barriers on GaN are 2.3 eV for holes and 0.1 for electrons, against a measured 1.2 and 2.8 (Supardan and colleagues, 2019)."], "against_photoemission": "This very pair wasn't compared. In the check's HfO₂ on GaN, the barrier for holes is 0.31 eV above the median of 2 series of measurements (whose values span 1.3 eV). Nitrogen moves the valence edge, and this design may miss by another amount.", "quench_ps": 13.8, "partly_crystallised": false, "strongest_bragg_peak_of_the_cations": 0.491, "barriers_ev": {"electrons": -0.09, "holes": 0.541}, "r2scan_gap_at_one_k_point_ev": 0.087, "largest_force_left_ev_angstrom": 0.096, "structure_from_learned_potential": {"lattice_angstrom": [[9.567, 5.524, 0.0], [-9.567, 5.524, 0.0], [0.0, 0.0, 47.059]], "sites_fractional": [["Ga", 0.9985, 0.4988, 0.5964], ["Ga", 0.1702, 0.8368, 0.5957], ["Ga", 0.0028, 0.9983, 0.5953], ["Ga", 0.1653, 0.3339, 0.5954], ["Ga", 0.3362, 0.6686, 0.5962], ["Ga", 0.3352, 0.17, 0.5945], ["Ga", 0.5045, 0.5023, 0.5954], ["Ga", 0.6671, 0.8334, 0.5973], ["Ga", 0.5021, 0.0001, 0.5953], ["Ga", 0.6682, 0.3348, 0.5955], ["Ga", 0.8324, 0.6662, 0.5972], ["Ga", 0.8362, 0.1701, 0.5947], ["N", 0.1676, 0.6668, 0.5833], ["N", 0.3359, 0.0015, 0.5817], ["N", 0.1666, 0.168, 0.5822], ["N", 0.3353, 0.5009, 0.5826], ["N", 0.5017, 0.8335, 0.5822], ["N", 0.5026, 0.3363, 0.5818], ["N", 0.6696, 0.6692, 0.5824], ["N", 0.8344, 0.0002, 0.5827], ["N", 0.6675, 0.167, 0.5823], ["N", 0.836, 0.5032, 0.5822], ["N", 0.0006, 0.8302, 0.5825], ["N", 0.0017, 0.3366, 0.5815], ["Ga", 0.1667, 0.6664, 0.5415], ["Ga", 0.3336, 0.9999, 0.5407], ["Ga", 0.1664, 0.1669, 0.5409], ["Ga", 0.3337, 0.5003, 0.5412], ["Ga", 0.5005, 0.8332, 0.5411], ["Ga", 0.5007, 0.3341, 0.5408], ["Ga", 0.6675, 0.6674, 0.5412], ["Ga", 0.8331, 0.9995, 0.5413], ["Ga", 0.6667, 0.1667, 0.5409], ["Ga", 0.8341, 0.501, 0.5411], ["Ga", 0.9997, 0.8323, 0.5411], ["Ga", 0.0004, 0.3341, 0.5406], ["N", 0.0, 0.5, 0.5274], ["N", 0.1667, 0.8333, 0.5274], ["N", 0.0, 0.0, 0.5274], ["N", 0.1667, 0.3333, 0.5274], ["N", 0.3333, 0.6667, 0.5274], ["N", 0.3333, 0.1667, 0.5274], ["N", 0.5, 0.5, 0.5274], ["N", 0.6667, 0.8333, 0.5274], ["N", 0.5, 0.0, 0.5274], ["N", 0.6667, 0.3333, 0.5274], ["N", 0.8333, 0.6667, 0.5274], ["N", 0.8333, 0.1667, 0.5274], ["Ga", 0.0, 0.5, 0.4858], ["Ga", 0.1667, 0.8333, 0.4858], ["Ga", 0.0, 0.0, 0.4858], ["Ga", 0.1667, 0.3333, 0.4858], ["Ga", 0.3333, 0.6667, 0.4858], ["Ga", 0.3333, 0.1667, 0.4858], ["Ga", 0.5, 0.5, 0.4858], ["Ga", 0.6667, 0.8333, 0.4858], ["Ga", 0.5, 0.0, 0.4858], ["Ga", 0.6667, 0.3333, 0.4858], ["Ga", 0.8333, 0.6667, 0.4858], ["Ga", 0.8333, 0.1667, 0.4858], ["N", 0.1667, 0.6667, 0.4722], ["N", 0.3333, 1.0, 0.4722], ["N", 0.1667, 0.1667, 0.4722], ["N", 0.3333, 0.5, 0.4722], ["N", 0.5, 0.8333, 0.4722], ["N", 0.5, 0.3333, 0.4722], ["N", 0.6667, 0.6667, 0.4722], ["N", 0.8333, 1.0, 0.4722], ["N", 0.6667, 0.1667, 0.4722], ["N", 0.8333, 0.5, 0.4722], ["N", 0.0, 0.8333, 0.4722], ["N", 1.0, 0.3333, 0.4722], ["Ga", 0.1667, 0.6667, 0.4306], ["Ga", 0.3333, 1.0, 0.4306], ["Ga", 0.1667, 0.1667, 0.4306], ["Ga", 0.3333, 0.5, 0.4306], ["Ga", 0.5, 0.8333, 0.4306], ["Ga", 0.5, 0.3333, 0.4306], ["Ga", 0.6667, 0.6667, 0.4306], ["Ga", 0.8333, 1.0, 0.4306], ["Ga", 0.6667, 0.1667, 0.4306], ["Ga", 0.8333, 0.5, 0.4306], ["Ga", 0.0, 0.8333, 0.4306], ["Ga", 1.0, 0.3333, 0.4306], ["N", 0.0, 0.5, 0.417], ["N", 0.1667, 0.8333, 0.417], ["N", 0.0, 0.0, 0.417], ["N", 0.1667, 0.3333, 0.417], ["N", 0.3333, 0.6667, 0.417], ["N", 0.3333, 0.1667, 0.417], ["N", 0.5, 0.5, 0.417], ["N", 0.6667, 0.8333, 0.417], ["N", 0.5, 0.0, 0.417], ["N", 0.6667, 0.3333, 0.417], ["N", 0.8333, 0.6667, 0.417], ["N", 0.8333, 0.1667, 0.417], ["Ga", 0.0, 0.5, 0.3755], ["Ga", 0.1667, 0.8333, 0.3755], ["Ga", 0.0, 0.0, 0.3755], ["Ga", 0.1667, 0.3333, 0.3755], ["Ga", 0.3333, 0.6667, 0.3755], ["Ga", 0.3333, 0.1667, 0.3755], ["Ga", 0.5, 0.5, 0.3755], ["Ga", 0.6667, 0.8333, 0.3755], ["Ga", 0.5, 0.0, 0.3755], ["Ga", 0.6667, 0.3333, 0.3755], ["Ga", 0.8333, 0.6667, 0.3755], ["Ga", 0.8333, 0.1667, 0.3755], ["N", 0.1667, 0.6667, 0.3619], ["N", 0.3333, 1.0, 0.3619], ["N", 0.1667, 0.1667, 0.3619], ["N", 0.3333, 0.5, 0.3619], ["N", 0.5, 0.8333, 0.3619], ["N", 0.5, 0.3333, 0.3619], ["N", 0.6667, 0.6667, 0.3619], ["N", 0.8333, 1.0, 0.3619], ["N", 0.6667, 0.1667, 0.3619], ["N", 0.8333, 0.5, 0.3619], ["N", 0.0, 0.8333, 0.3619], ["N", 1.0, 0.3333, 0.3619], ["H", 0.3333, 1.0, 0.3402], ["H", 0.1667, 0.1667, 0.3402], ["H", 0.3333, 0.5, 0.3402], ["H", 0.5, 0.8333, 0.3402], ["H", 0.6667, 0.6667, 0.3402], ["H", 0.6667, 0.1667, 0.3402], ["H", 0.8333, 0.5, 0.3402], ["H", 0.0, 0.8333, 0.3402], ["H", 1.0, 0.3333, 0.3402], ["Ga", 0.0004, 0.4974, 0.9988], ["Ga", 0.1631, 0.8293, 0.999], ["Ga", 0.9998, 0.9964, 0.0008], ["Ga", 0.1668, 0.3321, 0.9989], ["Ga", 0.3367, 0.6658, 0.0007], ["Ga", 0.3322, 0.1596, 0.9983], ["Ga", 0.5057, 0.5012, 0.9987], ["Ga", 0.6716, 0.8354, 0.9984], ["Ga", 0.4976, 0.9955, 0.9985], ["Ga", 0.6643, 0.3297, 0.0014], ["Ga", 0.8343, 0.6617, 0.0002], ["Ga", 0.8331, 0.1679, 0.9977], ["N", 0.1684, 0.6658, 0.0134], ["N", 0.3312, 0.9943, 0.0133], ["N", 0.1669, 0.1652, 0.0129], ["N", 0.3369, 0.498, 0.0134], ["N", 0.5038, 0.833, 0.0132], ["N", 0.4965, 0.3314, 0.0135], ["N", 0.6693, 0.6673, 0.0131], ["N", 0.8341, 0.001, 0.0134], ["N", 0.6633, 0.162, 0.0135], ["N", 0.8344, 0.4959, 0.014], ["N", 0.9987, 0.8288, 0.0143], ["N", 0.0014, 0.3321, 0.0134], ["Ga", 0.1667, 0.6666, 0.0546], ["Ga", 0.3333, 0.9992, 0.0545], ["Ga", 0.1671, 0.1669, 0.0544], ["Ga", 0.3339, 0.4993, 0.0547], ["Ga", 0.5011, 0.8339, 0.0545], ["Ga", 0.4989, 0.333, 0.0546], ["Ga", 0.6668, 0.6669, 0.0546], ["Ga", 0.8331, 0.0005, 0.0545], ["Ga", 0.6664, 0.1655, 0.0546], ["Ga", 0.834, 0.4995, 0.0551], ["Ga", 0.0001, 0.8327, 0.0551], ["Ga", 0.0, 0.3328, 0.0544], ["N", 0.0, 0.5, 0.0688], ["N", 0.1667, 0.8333, 0.0688], ["N", 0.0, 0.0, 0.0688], ["N", 0.1667, 0.3333, 0.0688], ["N", 0.3333, 0.6667, 0.0688], ["N", 0.3333, 0.1667, 0.0688], ["N", 0.5, 0.5, 0.0688], ["N", 0.6667, 0.8333, 0.0688], ["N", 0.5, 0.0, 0.0688], ["N", 0.6667, 0.3333, 0.0688], ["N", 0.8333, 0.6667, 0.0688], ["N", 0.8333, 0.1667, 0.0688], ["Ga", 0.0, 0.5, 0.1104], ["Ga", 0.1667, 0.8333, 0.1104], ["Ga", 0.0, 0.0, 0.1104], ["Ga", 0.1667, 0.3333, 0.1104], ["Ga", 0.3333, 0.6667, 0.1104], ["Ga", 0.3333, 0.1667, 0.1104], ["Ga", 0.5, 0.5, 0.1104], ["Ga", 0.6667, 0.8333, 0.1104], ["Ga", 0.5, 0.0, 0.1104], ["Ga", 0.6667, 0.3333, 0.1104], ["Ga", 0.8333, 0.6667, 0.1104], ["Ga", 0.8333, 0.1667, 0.1104], ["N", 0.1667, 0.6667, 0.124], ["N", 0.3333, 1.0, 0.124], ["N", 0.1667, 0.1667, 0.124], ["N", 0.3333, 0.5, 0.124], ["N", 0.5, 0.8333, 0.124], ["N", 0.5, 0.3333, 0.124], ["N", 0.6667, 0.6667, 0.124], ["N", 0.8333, 1.0, 0.124], ["N", 0.6667, 0.1667, 0.124], ["N", 0.8333, 0.5, 0.124], ["N", 0.0, 0.8333, 0.124], ["N", 1.0, 0.3333, 0.124], ["Ga", 0.1667, 0.6667, 0.1656], ["Ga", 0.3333, 1.0, 0.1656], ["Ga", 0.1667, 0.1667, 0.1656], ["Ga", 0.3333, 0.5, 0.1656], ["Ga", 0.5, 0.8333, 0.1656], ["Ga", 0.5, 0.3333, 0.1656], ["Ga", 0.6667, 0.6667, 0.1656], ["Ga", 0.8333, 1.0, 0.1656], ["Ga", 0.6667, 0.1667, 0.1656], ["Ga", 0.8333, 0.5, 0.1656], ["Ga", 0.0, 0.8333, 0.1656], ["Ga", 1.0, 0.3333, 0.1656], ["N", 0.0, 0.5, 0.1792], ["N", 0.1667, 0.8333, 0.1792], ["N", 0.0, 0.0, 0.1792], ["N", 0.1667, 0.3333, 0.1792], ["N", 0.3333, 0.6667, 0.1792], ["N", 0.3333, 0.1667, 0.1792], ["N", 0.5, 0.5, 0.1792], ["N", 0.6667, 0.8333, 0.1792], ["N", 0.5, 0.0, 0.1792], ["N", 0.6667, 0.3333, 0.1792], ["N", 0.8333, 0.6667, 0.1792], ["N", 0.8333, 0.1667, 0.1792], ["Ga", 0.0, 0.5, 0.2208], ["Ga", 0.1667, 0.8333, 0.2208], ["Ga", 0.0, 0.0, 0.2208], ["Ga", 0.1667, 0.3333, 0.2208], ["Ga", 0.3333, 0.6667, 0.2208], ["Ga", 0.3333, 0.1667, 0.2208], ["Ga", 0.5, 0.5, 0.2208], ["Ga", 0.6667, 0.8333, 0.2208], ["Ga", 0.5, 0.0, 0.2208], ["Ga", 0.6667, 0.3333, 0.2208], ["Ga", 0.8333, 0.6667, 0.2208], ["Ga", 0.8333, 0.1667, 0.2208], ["N", 0.1667, 0.6667, 0.2344], ["N", 0.3333, 1.0, 0.2344], ["N", 0.1667, 0.1667, 0.2344], ["N", 0.3333, 0.5, 0.2344], ["N", 0.5, 0.8333, 0.2344], ["N", 0.5, 0.3333, 0.2344], ["N", 0.6667, 0.6667, 0.2344], ["N", 0.8333, 1.0, 0.2344], ["N", 0.6667, 0.1667, 0.2344], ["N", 0.8333, 0.5, 0.2344], ["N", 0.0, 0.8333, 0.2344], ["N", 1.0, 0.3333, 0.2344], ["H", 0.3333, 1.0, 0.256], ["H", 0.1667, 0.1667, 0.256], ["H", 0.3333, 0.5, 0.256], ["H", 0.5, 0.8333, 0.256], ["H", 0.6667, 0.6667, 0.256], ["H", 0.6667, 0.1667, 0.256], ["H", 0.8333, 0.5, 0.256], ["H", 0.0, 0.8333, 0.256], ["H", 1.0, 0.3333, 0.256], ["O", 0.5758, 0.7985, 0.8976], ["In", 0.1732, 0.7079, 0.7761], ["O", 0.2795, 0.5297, 0.8539], ["O", 0.469, 0.0631, 0.9026], ["In", 0.1684, 0.6738, 0.6586], ["Hf", 0.6712, 0.1674, 0.7126], ["In", 0.3478, 0.3188, 0.9406], ["O", 0.4854, 0.9871, 0.959], ["In", 0.1699, 0.6282, 0.8744], ["O", 0.629, 0.2971, 0.7351], ["N", 0.9971, 0.159, 0.6847], ["In", 0.9863, 0.6945, 0.8441], ["O", 0.8842, 0.2857, 0.8479], ["In", 0.3098, 0.6004, 0.7159], ["O", 0.8167, 0.6606, 0.6376], ["O", 0.1899, 0.3548, 0.9596], ["In", 0.8481, 0.0092, 0.6542], ["Hf", 0.9929, 0.3249, 0.7655], ["Hf", 0.8523, 0.0111, 0.7196], ["In", 0.5687, 0.9642, 0.8756], ["O", 0.3422, 0.3414, 0.6863], ["N", 0.9276, 0.957, 0.9072], ["O", 0.3275, 0.1459, 0.9598], ["N", 0.0928, 0.4197, 0.898], ["N", 0.4812, 0.6618, 0.6823], ["O", 0.3013, 0.6236, 0.7938], ["O", 0.1975, 0.9871, 0.6866], ["O", 0.5298, 0.5108, 0.9583], ["In", 0.1065, 0.0018, 0.7761], ["Hf", 0.339, 0.4807, 0.6583], ["O", 0.8018, 0.6342, 0.8198], ["O", 0.1805, 0.4101, 0.7405], ["O", 0.1822, 0.8505, 0.6353], ["O", 0.7111, 0.9053, 0.7453], ["O", 0.4902, 0.9862, 0.6349], ["N", 0.8287, 0.1807, 0.9585], ["O", 0.1662, 0.3558, 0.6345], ["Hf", 0.6013, 0.4848, 0.8317], ["O", 0.0102, 0.5029, 0.7709], ["O", 0.6424, 0.3605, 0.8572], ["N", 0.4385, 0.4769, 0.807], ["O", 0.1435, 0.8055, 0.8126], ["O", 0.3568, 0.4975, 0.9146], ["O", 0.4053, 0.3548, 0.8574], ["Hf", 0.5169, 0.8525, 0.6641], ["O", 0.7751, 0.9833, 0.846], ["In", 0.0099, 0.8429, 0.6633], ["Hf", 0.93, 0.1482, 0.8263], ["Hf", 0.2991, 0.9319, 0.7224], ["O", 0.3869, 0.8156, 0.8467], ["O", 0.8395, 0.6468, 0.9611], ["O", 0.9473, 0.9979, 0.8003], ["O", 0.8324, 0.3302, 0.6835], ["O", 0.2411, 0.2035, 0.9006], ["In", 0.172, 0.1593, 0.7054], ["O", 0.7668, 0.3704, 0.9127], ["O", 0.1321, 0.8898, 0.9064], ["O", 0.3424, 0.1676, 0.6327], ["In", 0.6495, 0.1665, 0.9386], ["In", 0.7576, 0.8021, 0.8833], ["O", 0.4517, 0.4053, 0.7459], ["O", 0.5398, 0.0941, 0.8431], ["O", 0.1045, 0.1971, 0.8519], ["O", 0.508, 0.5247, 0.6349], ["Hf", 0.1751, 0.5159, 0.9382], ["O", 0.1217, 0.2966, 0.7934], ["O", 0.3424, 0.8561, 0.6816], ["Hf", 0.1001, 0.018, 0.8814], ["In", 0.7165, 0.2651, 0.8245], ["Hf", 0.5037, 0.3406, 0.7102], ["In", 0.2712, 0.2668, 0.8209], ["O", 0.8367, 0.2076, 0.7951], ["O", 0.4037, 0.9193, 0.7866], ["O", 0.8665, 0.1869, 0.6331], ["O", 0.992, 0.4935, 0.6363], ["O", 0.8312, 0.8434, 0.6859], ["O", 0.681, 0.0055, 0.6872], ["In", 0.8828, 0.3007, 0.8924], ["In", 0.8454, 0.0282, 0.9384], ["O", 0.6229, 0.353, 0.8008], ["O", 0.5044, 0.0028, 0.7313], ["O", 0.7354, 0.0974, 0.9022], ["O", 0.9991, 0.9793, 0.634], ["O", 0.6507, 0.3311, 0.9629], ["In", 0.4724, 0.2492, 0.7702], ["Hf", 0.9704, 0.8207, 0.9365], ["O", 0.3395, 0.6714, 0.636], ["O", 0.517, 0.3554, 0.9115], ["O", 0.6128, 0.6676, 0.8489], ["O", 0.3392, 0.1454, 0.7286], ["Hf", 0.433, 0.6658, 0.8275], ["O", 0.2569, 0.7092, 0.9136], ["In", 0.5325, 0.8606, 0.7658], ["O", 0.9923, 0.6591, 0.6783], ["Hf", 0.3668, 0.0448, 0.6575], ["O", 0.2516, 0.7332, 0.7328], ["O", 0.8476, 0.1919, 0.733], ["O", 0.9502, 0.8607, 0.8541], ["Hf", 0.9955, 0.3195, 0.664], ["O", 0.7975, 0.6648, 0.9089], ["O", 0.9812, 0.9692, 0.9624], ["Hf", 0.663, 0.6743, 0.6649], ["In", 0.3091, 0.9113, 0.932], ["O", 0.5966, 0.7979, 0.8022], ["O", 0.0287, 0.5107, 0.9606], ["O", 0.282, 0.0546, 0.857], ["Hf", 0.4639, 0.2222, 0.8786], ["O", 0.4544, 0.6571, 0.7479], ["O", 0.1475, 0.87, 0.7521], ["O", 0.6802, 0.8357, 0.9589], ["O", 0.6603, 0.5005, 0.685], ["Hf", 0.6994, 0.4831, 0.9331], ["Hf", 0.8115, 0.4793, 0.6622], ["Hf", 0.3441, 0.9637, 0.824], ["O", 0.6897, 0.3584, 0.6331], ["Hf", 0.3435, 0.4857, 0.7705], ["O", 0.0312, 0.0559, 0.7389], ["Hf", 0.245, 0.379, 0.8822], ["In", 0.5119, 0.6864, 0.9362], ["N", 0.3023, 0.1201, 0.7972], ["In", 0.783, 0.8216, 0.8193], ["O", 0.5155, 0.1775, 0.6851], ["O", 0.3462, 0.6611, 0.9616], ["O", 0.1387, 0.8286, 0.96], ["O", 0.1749, 0.5004, 0.6799], ["N", 0.6623, 0.8339, 0.6375]]}, "structure_after_r2scan": {"lattice_angstrom": [[9.567, 5.524, 0.0], [-9.567, 5.524, 0.0], [0.0, 0.0, 47.059]], "sites_fractional": [["Ga", 0.9966, 0.4987, 0.5963], ["Ga", 0.1684, 0.8369, 0.5957], ["Ga", 0.0014, 0.9983, 0.5956], ["Ga", 0.1639, 0.3341, 0.5956], ["Ga", 0.3346, 0.6684, 0.5963], ["Ga", 0.3336, 0.1705, 0.5949], ["Ga", 0.5029, 0.5025, 0.5958], ["Ga", 0.6656, 0.8331, 0.5977], ["Ga", 0.5004, 0.0001, 0.5954], ["Ga", 0.6663, 0.335, 0.596], ["Ga", 0.8306, 0.666, 0.5973], ["Ga", 0.8346, 0.1701, 0.5948], ["N", 0.1662, 0.667, 0.5835], ["N", 0.3344, 0.002, 0.582], ["N", 0.165, 0.1681, 0.5824], ["N", 0.3341, 0.501, 0.5829], ["N", 0.5003, 0.8336, 0.5825], ["N", 0.501, 0.3366, 0.5821], ["N", 0.668, 0.669, 0.5827], ["N", 0.8333, 0.0002, 0.583], ["N", 0.6661, 0.1674, 0.5826], ["N", 0.8341, 0.5031, 0.5825], ["N", 0.9989, 0.8303, 0.5827], ["N", 0.0004, 0.3367, 0.5817], ["Ga", 0.1665, 0.6665, 0.5415], ["Ga", 0.3336, 0.0001, 0.5408], ["Ga", 0.1663, 0.1669, 0.541], ["Ga", 0.3337, 0.5003, 0.5413], ["Ga", 0.5004, 0.8333, 0.5412], ["Ga", 0.5005, 0.3342, 0.5409], ["Ga", 0.6673, 0.6673, 0.5413], ["Ga", 0.8329, 0.9995, 0.5414], ["Ga", 0.6664, 0.1669, 0.541], ["Ga", 0.8337, 0.501, 0.5412], ["Ga", 0.9994, 0.8322, 0.5412], ["Ga", 0.0003, 0.3341, 0.5407], ["N", 0.0, 0.5, 0.5274], ["N", 0.1667, 0.8333, 0.5274], ["N", 0.0, 0.0, 0.5274], ["N", 0.1667, 0.3333, 0.5274], ["N", 0.3333, 0.6667, 0.5274], ["N", 0.3333, 0.1667, 0.5274], ["N", 0.5, 0.5, 0.5274], ["N", 0.6667, 0.8333, 0.5274], ["N", 0.5, 0.0, 0.5274], ["N", 0.6667, 0.3333, 0.5274], ["N", 0.8333, 0.6667, 0.5274], ["N", 0.8333, 0.1667, 0.5274], ["Ga", 0.0, 0.5, 0.4858], ["Ga", 0.1667, 0.8333, 0.4858], ["Ga", 0.0, 0.0, 0.4858], ["Ga", 0.1667, 0.3333, 0.4858], ["Ga", 0.3333, 0.6667, 0.4858], ["Ga", 0.3333, 0.1667, 0.4858], ["Ga", 0.5, 0.5, 0.4858], ["Ga", 0.6667, 0.8333, 0.4858], ["Ga", 0.5, 0.0, 0.4858], ["Ga", 0.6667, 0.3333, 0.4858], ["Ga", 0.8333, 0.6667, 0.4858], ["Ga", 0.8333, 0.1667, 0.4858], ["N", 0.1667, 0.6667, 0.4722], ["N", 0.3333, 1.0, 0.4722], ["N", 0.1667, 0.1667, 0.4722], ["N", 0.3333, 0.5, 0.4722], ["N", 0.5, 0.8333, 0.4722], ["N", 0.5, 0.3333, 0.4722], ["N", 0.6667, 0.6667, 0.4722], ["N", 0.8333, 1.0, 0.4722], ["N", 0.6667, 0.1667, 0.4722], ["N", 0.8333, 0.5, 0.4722], ["N", 0.0, 0.8333, 0.4722], ["N", 1.0, 0.3333, 0.4722], ["Ga", 0.1667, 0.6667, 0.4306], ["Ga", 0.3333, 1.0, 0.4306], ["Ga", 0.1667, 0.1667, 0.4306], ["Ga", 0.3333, 0.5, 0.4306], ["Ga", 0.5, 0.8333, 0.4306], ["Ga", 0.5, 0.3333, 0.4306], ["Ga", 0.6667, 0.6667, 0.4306], ["Ga", 0.8333, 1.0, 0.4306], ["Ga", 0.6667, 0.1667, 0.4306], ["Ga", 0.8333, 0.5, 0.4306], ["Ga", 0.0, 0.8333, 0.4306], ["Ga", 1.0, 0.3333, 0.4306], ["N", 0.0, 0.5, 0.417], ["N", 0.1667, 0.8333, 0.417], ["N", 0.0, 0.0, 0.417], ["N", 0.1667, 0.3333, 0.417], ["N", 0.3333, 0.6667, 0.417], ["N", 0.3333, 0.1667, 0.417], ["N", 0.5, 0.5, 0.417], ["N", 0.6667, 0.8333, 0.417], ["N", 0.5, 0.0, 0.417], ["N", 0.6667, 0.3333, 0.417], ["N", 0.8333, 0.6667, 0.417], ["N", 0.8333, 0.1667, 0.417], ["Ga", 0.0, 0.5, 0.3755], ["Ga", 0.1667, 0.8333, 0.3755], ["Ga", 0.0, 0.0, 0.3755], ["Ga", 0.1667, 0.3333, 0.3755], ["Ga", 0.3333, 0.6667, 0.3755], ["Ga", 0.3333, 0.1667, 0.3755], ["Ga", 0.5, 0.5, 0.3755], ["Ga", 0.6667, 0.8333, 0.3755], ["Ga", 0.5, 0.0, 0.3755], ["Ga", 0.6667, 0.3333, 0.3755], ["Ga", 0.8333, 0.6667, 0.3755], ["Ga", 0.8333, 0.1667, 0.3755], ["N", 0.1667, 0.6667, 0.3619], ["N", 0.3333, 1.0, 0.3619], ["N", 0.1667, 0.1667, 0.3619], ["N", 0.3333, 0.5, 0.3619], ["N", 0.5, 0.8333, 0.3619], ["N", 0.5, 0.3333, 0.3619], ["N", 0.6667, 0.6667, 0.3619], ["N", 0.8333, 1.0, 0.3619], ["N", 0.6667, 0.1667, 0.3619], ["N", 0.8333, 0.5, 0.3619], ["N", 0.0, 0.8333, 0.3619], ["N", 1.0, 0.3333, 0.3619], ["H", 0.3333, 1.0, 0.3402], ["H", 0.1667, 0.1667, 0.3402], ["H", 0.3333, 0.5, 0.3402], ["H", 0.5, 0.8333, 0.3402], ["H", 0.6667, 0.6667, 0.3402], ["H", 0.6667, 0.1667, 0.3402], ["H", 0.8333, 0.5, 0.3402], ["H", 0.0, 0.8333, 0.3402], ["H", 1.0, 0.3333, 0.3402], ["Ga", 0.0001, 0.4989, 0.9994], ["Ga", 0.1632, 0.8311, 0.9993], ["Ga", 0.9994, 0.9976, 0.0007], ["Ga", 0.1681, 0.3335, 0.9992], ["Ga", 0.3361, 0.6666, 0.0008], ["Ga", 0.3326, 0.1617, 0.9989], ["Ga", 0.5052, 0.5018, 0.9989], ["Ga", 0.6696, 0.8351, 0.9991], ["Ga", 0.4968, 0.9965, 0.9992], ["Ga", 0.6643, 0.3318, 0.0017], ["Ga", 0.8342, 0.6631, 0.0005], ["Ga", 0.8332, 0.169, 0.0004], ["N", 0.1676, 0.6664, 0.0133], ["N", 0.3307, 0.9957, 0.0136], ["N", 0.1661, 0.1657, 0.013], ["N", 0.3368, 0.499, 0.0134], ["N", 0.5026, 0.8336, 0.0135], ["N", 0.4967, 0.3327, 0.0138], ["N", 0.6689, 0.6679, 0.0132], ["N", 0.8337, 0.0009, 0.0138], ["N", 0.6626, 0.1635, 0.014], ["N", 0.8345, 0.4974, 0.0142], ["N", 0.9985, 0.8307, 0.0143], ["N", 0.0019, 0.3331, 0.0138], ["Ga", 0.1667, 0.6669, 0.0547], ["Ga", 0.333, 0.9994, 0.0547], ["Ga", 0.167, 0.167, 0.0546], ["Ga", 0.334, 0.4996, 0.0548], ["Ga", 0.5006, 0.8338, 0.0548], ["Ga", 0.4989, 0.3334, 0.0549], ["Ga", 0.6667, 0.6668, 0.0547], ["Ga", 0.8331, 0.0001, 0.0551], ["Ga", 0.6659, 0.1658, 0.0552], ["Ga", 0.834, 0.4999, 0.0552], ["Ga", 0.0, 0.833, 0.0553], ["Ga", 0.0006, 0.3334, 0.055], ["N", 0.0, 0.5, 0.0688], ["N", 0.1667, 0.8333, 0.0688], ["N", 0.0, 0.0, 0.0688], ["N", 0.1667, 0.3333, 0.0688], ["N", 0.3333, 0.6667, 0.0688], ["N", 0.3333, 0.1667, 0.0688], ["N", 0.5, 0.5, 0.0688], ["N", 0.6667, 0.8333, 0.0688], ["N", 0.5, 0.0, 0.0688], ["N", 0.6667, 0.3333, 0.0688], ["N", 0.8333, 0.6667, 0.0688], ["N", 0.8333, 0.1667, 0.0688], ["Ga", 0.0, 0.5, 0.1104], ["Ga", 0.1667, 0.8333, 0.1104], ["Ga", 0.0, 0.0, 0.1104], ["Ga", 0.1667, 0.3333, 0.1104], ["Ga", 0.3333, 0.6667, 0.1104], ["Ga", 0.3333, 0.1667, 0.1104], ["Ga", 0.5, 0.5, 0.1104], ["Ga", 0.6667, 0.8333, 0.1104], ["Ga", 0.5, 0.0, 0.1104], ["Ga", 0.6667, 0.3333, 0.1104], ["Ga", 0.8333, 0.6667, 0.1104], ["Ga", 0.8333, 0.1667, 0.1104], ["N", 0.1667, 0.6667, 0.124], ["N", 0.3333, 1.0, 0.124], ["N", 0.1667, 0.1667, 0.124], ["N", 0.3333, 0.5, 0.124], ["N", 0.5, 0.8333, 0.124], ["N", 0.5, 0.3333, 0.124], ["N", 0.6667, 0.6667, 0.124], ["N", 0.8333, 1.0, 0.124], ["N", 0.6667, 0.1667, 0.124], ["N", 0.8333, 0.5, 0.124], ["N", 0.0, 0.8333, 0.124], ["N", 1.0, 0.3333, 0.124], ["Ga", 0.1667, 0.6667, 0.1656], ["Ga", 0.3333, 1.0, 0.1656], ["Ga", 0.1667, 0.1667, 0.1656], ["Ga", 0.3333, 0.5, 0.1656], ["Ga", 0.5, 0.8333, 0.1656], ["Ga", 0.5, 0.3333, 0.1656], ["Ga", 0.6667, 0.6667, 0.1656], ["Ga", 0.8333, 1.0, 0.1656], ["Ga", 0.6667, 0.1667, 0.1656], ["Ga", 0.8333, 0.5, 0.1656], ["Ga", 0.0, 0.8333, 0.1656], ["Ga", 1.0, 0.3333, 0.1656], ["N", 0.0, 0.5, 0.1792], ["N", 0.1667, 0.8333, 0.1792], ["N", 0.0, 0.0, 0.1792], ["N", 0.1667, 0.3333, 0.1792], ["N", 0.3333, 0.6667, 0.1792], ["N", 0.3333, 0.1667, 0.1792], ["N", 0.5, 0.5, 0.1792], ["N", 0.6667, 0.8333, 0.1792], ["N", 0.5, 0.0, 0.1792], ["N", 0.6667, 0.3333, 0.1792], ["N", 0.8333, 0.6667, 0.1792], ["N", 0.8333, 0.1667, 0.1792], ["Ga", 0.0, 0.5, 0.2208], ["Ga", 0.1667, 0.8333, 0.2208], ["Ga", 0.0, 0.0, 0.2208], ["Ga", 0.1667, 0.3333, 0.2208], ["Ga", 0.3333, 0.6667, 0.2208], ["Ga", 0.3333, 0.1667, 0.2208], ["Ga", 0.5, 0.5, 0.2208], ["Ga", 0.6667, 0.8333, 0.2208], ["Ga", 0.5, 0.0, 0.2208], ["Ga", 0.6667, 0.3333, 0.2208], ["Ga", 0.8333, 0.6667, 0.2208], ["Ga", 0.8333, 0.1667, 0.2208], ["N", 0.1667, 0.6667, 0.2344], ["N", 0.3333, 1.0, 0.2344], ["N", 0.1667, 0.1667, 0.2344], ["N", 0.3333, 0.5, 0.2344], ["N", 0.5, 0.8333, 0.2344], ["N", 0.5, 0.3333, 0.2344], ["N", 0.6667, 0.6667, 0.2344], ["N", 0.8333, 1.0, 0.2344], ["N", 0.6667, 0.1667, 0.2344], ["N", 0.8333, 0.5, 0.2344], ["N", 0.0, 0.8333, 0.2344], ["N", 1.0, 0.3333, 0.2344], ["H", 0.3333, 1.0, 0.256], ["H", 0.1667, 0.1667, 0.256], ["H", 0.3333, 0.5, 0.256], ["H", 0.5, 0.8333, 0.256], ["H", 0.6667, 0.6667, 0.256], ["H", 0.6667, 0.1667, 0.256], ["H", 0.8333, 0.5, 0.256], ["H", 0.0, 0.8333, 0.256], ["H", 1.0, 0.3333, 0.256], ["O", 0.5878, 0.8091, 0.8994], ["In", 0.1531, 0.6932, 0.7748], ["O", 0.2799, 0.5379, 0.8544], ["O", 0.4709, 0.071, 0.9045], ["In", 0.1646, 0.6718, 0.6584], ["Hf", 0.67, 0.1675, 0.7114], ["In", 0.344, 0.3178, 0.9399], ["O", 0.4861, 0.9915, 0.9599], ["In", 0.1659, 0.629, 0.8744], ["O", 0.6246, 0.2897, 0.7358], ["N", 0.9928, 0.1602, 0.6849], ["In", 0.9868, 0.6946, 0.8422], ["O", 0.8768, 0.2813, 0.8471], ["In", 0.3106, 0.6095, 0.7155], ["O", 0.8153, 0.6601, 0.638], ["O", 0.1861, 0.3534, 0.9599], ["In", 0.8458, 0.0098, 0.6542], ["Hf", 0.9871, 0.318, 0.7657], ["Hf", 0.8471, 0.0064, 0.7196], ["In", 0.5825, 0.968, 0.8741], ["O", 0.3401, 0.3415, 0.6871], ["N", 0.9262, 0.9563, 0.9073], ["O", 0.3272, 0.1485, 0.9605], ["N", 0.0894, 0.4192, 0.8981], ["N", 0.4794, 0.6605, 0.6828], ["O", 0.3061, 0.6449, 0.7926], ["O", 0.1938, 0.9861, 0.6868], ["O", 0.5285, 0.5119, 0.9585], ["In", 0.1065, 0.0097, 0.7756], ["Hf", 0.3362, 0.478, 0.6586], ["O", 0.8015, 0.6363, 0.8182], ["O", 0.1864, 0.4212, 0.744], ["O", 0.1799, 0.8504, 0.6356], ["O", 0.7242, 0.9136, 0.7491], ["O", 0.4875, 0.9862, 0.6351], ["N", 0.8091, 0.1635, 0.9609], ["O", 0.1628, 0.3557, 0.6349], ["Hf", 0.5996, 0.4853, 0.8299], ["O", 0.9932, 0.4898, 0.7731], ["O", 0.6518, 0.375, 0.8568], ["N", 0.4323, 0.487, 0.8073], ["O", 0.159, 0.806, 0.8126], ["O", 0.351, 0.4966, 0.9148], ["O", 0.4043, 0.3526, 0.8568], ["Hf", 0.5132, 0.8501, 0.6635], ["O", 0.7728, 0.9791, 0.8481], ["In", 0.0058, 0.8405, 0.6629], ["Hf", 0.9295, 0.1482, 0.8259], ["Hf", 0.2944, 0.9308, 0.7216], ["O", 0.3973, 0.8277, 0.8469], ["O", 0.8392, 0.6482, 0.9615], ["O", 0.9464, 0.9941, 0.8017], ["O", 0.8275, 0.3289, 0.6839], ["O", 0.2287, 0.2053, 0.9019], ["In", 0.1681, 0.1579, 0.7042], ["O", 0.7674, 0.3738, 0.9134], ["O", 0.1339, 0.8971, 0.9073], ["O", 0.3387, 0.1696, 0.6333], ["In", 0.6389, 0.1706, 0.9373], ["In", 0.7584, 0.8004, 0.8815], ["O", 0.4589, 0.4187, 0.7451], ["O", 0.5432, 0.1084, 0.8478], ["O", 0.1034, 0.1986, 0.8526], ["O", 0.5056, 0.5231, 0.6356], ["Hf", 0.1736, 0.5156, 0.938], ["O", 0.0969, 0.2806, 0.7963], ["O", 0.3386, 0.8522, 0.682], ["Hf", 0.1044, 0.0231, 0.8809], ["In", 0.7103, 0.2604, 0.8226], ["Hf", 0.5021, 0.3417, 0.712], ["In", 0.2706, 0.2762, 0.8189], ["O", 0.8266, 0.1977, 0.7948], ["O", 0.4714, 0.01, 0.7901], ["O", 0.8599, 0.1866, 0.6335], ["O", 0.9882, 0.4939, 0.6365], ["O", 0.8279, 0.8421, 0.6869], ["O", 0.674, 0.999, 0.6888], ["In", 0.8797, 0.3078, 0.8905], ["In", 0.8304, 0.0196, 0.9366], ["O", 0.6071, 0.3435, 0.8005], ["O", 0.4978, 0.0009, 0.7326], ["O", 0.7385, 0.104, 0.9036], ["O", 0.9978, 0.9802, 0.6344], ["O", 0.6541, 0.336, 0.9633], ["In", 0.4694, 0.1976, 0.7708], ["Hf", 0.9704, 0.8218, 0.9366], ["O", 0.3368, 0.671, 0.6363], ["O", 0.5156, 0.3541, 0.9117], ["O", 0.6128, 0.6685, 0.8485], ["O", 0.3356, 0.1441, 0.7301], ["Hf", 0.428, 0.6701, 0.8265], ["O", 0.253, 0.7098, 0.914], ["In", 0.5439, 0.8871, 0.767], ["O", 0.9896, 0.6583, 0.6789], ["Hf", 0.363, 0.0442, 0.6569], ["O", 0.2379, 0.7296, 0.7327], ["O", 0.8417, 0.1899, 0.7332], ["O", 0.9523, 0.8586, 0.8551], ["Hf", 0.9924, 0.3195, 0.6637], ["O", 0.7966, 0.6691, 0.9095], ["O", 0.9735, 0.9682, 0.9622], ["Hf", 0.6605, 0.672, 0.6656], ["In", 0.3093, 0.9134, 0.9316], ["O", 0.5941, 0.808, 0.8027], ["O", 0.02, 0.4945, 0.9611], ["O", 0.2864, 0.0568, 0.8583], ["Hf", 0.4745, 0.2277, 0.8772], ["O", 0.4645, 0.6836, 0.747], ["O", 0.1532, 0.8746, 0.7538], ["O", 0.6737, 0.8376, 0.9596], ["O", 0.6598, 0.5004, 0.6861], ["Hf", 0.6967, 0.4865, 0.9332], ["Hf", 0.8078, 0.4789, 0.6623], ["Hf", 0.3469, 0.9727, 0.8253], ["O", 0.6831, 0.3564, 0.6338], ["Hf", 0.3672, 0.507, 0.7677], ["O", 0.0309, 0.0636, 0.739], ["Hf", 0.2421, 0.3794, 0.8811], ["In", 0.5092, 0.6843, 0.9358], ["N", 0.2936, 0.1191, 0.7988], ["In", 0.7768, 0.8196, 0.8179], ["O", 0.507, 0.1688, 0.6858], ["O", 0.3437, 0.6595, 0.9618], ["O", 0.1387, 0.8289, 0.9604], ["O", 0.1717, 0.4985, 0.6806], ["N", 0.6605, 0.8329, 0.6381]]}, "definitions": "The barrier for holes is the channel's valence edge less the insulator's, and that for electrons is the insulator's conduction edge less the channel's. By our own rule, the glass's valence edge passes over one filled level for every 20 anions, which in oxides usually puts it 0.2 to 0.7 eV under the highest, and with nitrogen can put it further. Its conduction edge passes over up to as many empty levels that are spread over fewer than ten atoms.", "run_times": ["r²SCAN and HSE06 on the channel's crystal (4 atoms): 11 s on 16 vCPUs (Intel Xeon).", "melt, quench and vibrations of the glass with PET-MAD, 6 runs (112 atoms): 1,562 to 2,369 s each on 4 vCPUs (AMD EPYC, Intel Xeon).", "r²SCAN relaxation of the glass in the DFT code, 6 runs (112 atoms): 341 to 787 s each on 16 vCPUs (Intel Xeon).", "levels of the glass in the DFT code, once with HSE06 and twice with dielectric-dependent PBE0, 6 runs (112 atoms): 690 to 1,390 s each on 16 vCPUs (Intel Xeon).", "melt and quench of the insulator on the channel with PET-MAD, 10 runs (294 atoms): 1,203 to 3,436 s each on 16 vCPUs (AMD EPYC).", "r²SCAN relaxation of the stack in the DFT code, 10 runs (384 atoms): 500 to 1,212 s each on 16 vCPUs (Intel Xeon)."]}